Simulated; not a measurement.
{"formula": "Ca5(BO3)3F", "space_group": "Cm", "property": "barrier to an ion's migration", "of": {"ion": "F", "charge": -1, "mechanism": "interstitial", "path": "the easiest"}, "method": {"name": "r²SCAN in a supercell, on paths from nudged elastic bands in the learned potential PET-MAD", "program": "The DFT code, with UPET 0.3.1 and ASE 3.30 for the paths", "known_error": "For insulators' own interstitials we have compared only four barriers with measurements, and plain r²SCAN was 0.2 to 0.4 eV too low for F in three fluorites, and 0.06 for Ag in AgBr."}, "notes": ["The barrier is the least energy, above the lowest form of one isolated interstitial, at which the hops that were found join into an endless path. The energy to make the interstitial, its binding to other defects, and zero-point motion are left out.", "The supercell has 54 atoms and repeats every 9.4 Å, with the crystal's lattice held. The interstitial is made by adding F⁻, against a uniform background charge, so no polaron goes with it.", "The search follows a limited number of forms and hops, and can miss a lower path.", "Fixed settings of the search for hops, unless a run says otherwise: BFGS relaxes the defect's forms to 0.015 eV/Å or for 150 steps, whichever comes first. Each hop is first relaxed halfway along, in up to 5 of the roomiest ways past the atoms in between. Only hops that may bear on a barrier, and a few more, get a band, by one of those ways. Another way gets one only if its middle lies below that band's top, so a lower way can be missed. A band starts with 5 to 9 images between its ends, and has springs of 1 eV/Å² and the improved tangent. FIRE moves it to 0.3 eV/Å or for 25 steps, and then, with its top image climbing and looser limits for the others, to 0.04 eV/Å or for 80 steps. A band that passes a resting place is split there. A top image that hasn't settled is then moved on its own, by BFGS. A hop is given up if its ends relax to other places, if over 0.12 eV/Å is left on its top image, or if an atom jumps over 2.2 Å between images. In a larger cell BFGS relaxes each form and saddle to 0.01 eV/Å or for 110 steps, with a saddle kept from moving along its unstable mode, or along its band if none is found. It counts as lost there if its fastest atom's distance to one of its 4 nearest neighbours changes by over 0.3 Å. Any band still running 120 minutes into the search is stopped, and so is any relaxation at 180 minutes.", "Fixed settings of the denser bands in PET-MAD: up to 12 hops that still have no saddle, and may decide the easiest path or the barrier that was asked for, get such bands from two starts, and keep the lower. Those have 7 to 35 images between their ends, whatever number the run has set, and springs of 5 eV/Å². FIRE moves them whole for up to 250 steps, and only then do their top images climb, by BFGS. They are given up 220 minutes into the search, and in this potential the search's other two limits on time are 180 minutes longer than usual.", "Fixed settings of DFT's correction of a hop: it takes up to 10 quasi-Newton steps, which start from the potential's force constants and move no atom over 0.2 Å. They end once the next is predicted to change the energy by under 0.02 eV, or 0.06 after the last that is allowed, and that change is added. A saddle whose first forces reach 0.15 eV/Å (rms) is also tested by a step off it, if any step is left.", "The remaining notes are on the crystal's structure and ground state.", "The gap in r²SCAN is typically 20 to 30% too narrow, by our tests."], "caution": "Some of these results are doubtful; see the notes after them.", "values": {"barrier_eV": 0.05, "path_crosses_the_crystal": "along c", "hops_calculated_in_DFT": [{"between": "form A and form A", "atoms_move_by_Å": [1.45, 1.13, 1.11], "saddle_above_the_lowest_form_eV": 0.05}], "energy_above_the_lowest_form_eV": {"form A": 0.0, "form B": 0.39, "form D": 0.48}, "neighbours_of_the_ion_that_moves_farthest": {"at_the_limiting_saddle": "3 Ca at 2.18 to 2.31 Å and 7 O at 2.99 to 3.49 Å", "nearest_other_atom_there": "F at 2.41 Å", "nearest_Ca_there_had_they_not_moved": "2.12 to 2.43 Å"}, "by_the_learned_potential_alone": {"barrier_without_size_correction_eV": 0.05, "energies_along_the_limiting_hop_without_size_correction_eV": [0.0, 0.01, 0.03, 0.05, 0.05, 0.02, 0.0], "limiting_hop_bows_by_Å": 0.0}}, "structure": {"cell": {"a": 8.122, "b": 16.041, "c": 3.534, "beta": 100.77}, "sites": [["Ca", "2a", 0, 0, 0], ["Ca", "4b", 0.112, 0.3824, 0.2933], ["Ca", "4b", 0.235, 0.1783, 0.6357], ["B", "2a", 0.3542, 0, 0.6758], ["B", "4b", 0.4194, 0.304, 0.0495], ["O", "2a", 0.1822, 0, 0.5869], ["O", "4b", 0.0569, 0.1453, 0.06], ["O", "4b", 0.2639, 0.3272, 0.8476], ["O", "4b", 0.4321, 0.2282, 0.2368], ["O", "4b", 0.4413, 0.0742, 0.7212], ["F", "2a", 0.7952, 0, 0.3928]], "relaxed_in": "r²SCAN", "starting_structure": "a measured one from the Crystallography Open Database"}, "ground_state": {"method": "r²SCAN", "program": "dft", "energy_above_hull_meV_per_atom": 4, "magnetic_order": "none"}, "notes_on_the_results": {"notes": ["The potential's own figures, the hops' lengths and the neighbours at the saddle come from structures that the learned potential PET-MAD relaxed and DFT didn't. The potential was trained on r²SCAN, and has no notion of charge.", "As the potential relaxes it in this supercell, without DFT, the interstitial can rest in several forms. Form A is a pair of F atoms 2.43 Å apart, in place of one on a site of F. Form B, which is 0.27 eV higher, is at (0.32, 0.08, 0.17), with 4 Ca at 2.27 to 2.49 Å, 2 B at 2.35 to 2.44 Å and 6 O at 2.44 to 2.72 Å. Form C, which is 0.37 eV higher, is at (0.94, 0.10, 0.48), with 4 Ca at 2.29 to 2.42 Å, 1 B at 2.32 Å, 5 O at 2.41 to 2.81 Å and 1 F at 2.35 Å. Form D, which is 0.41 eV higher, is a pair of F atoms 2.39 Å apart, in place of one on a site of F. Form E, which is 0.43 eV higher, is at (0.40, 0.00, 0.22), with 1 B at 1.72 Å, 1 more B at 2.08 Å, 2 Ca at 2.34 Å and 6 O at 2.34 to 2.69 Å. Form F, which is 0.48 eV higher, is at (0.53, 0.22, 0.68), with 4 Ca at 2.29 to 2.60 Å, 1 B at 2.30 Å and 6 O at 2.50 to 2.85 Å (1 atom of O has moved 1.2 Å).", "For the interstitial and the saddle, DFT's energy is that of a structure which the potential relaxed and DFT didn't, since DFT's forces on it were already small.", "The barrier isn't corrected for the strain between the defect and its periodic copies, which is often worth 0.1 eV. The potential's correction, from a cell of 324 atoms (16.1 Å), wasn't applied, since its energies shift there against each other by up to 0.58 eV, which is more than strain would explain, so the cell's size may matter more than usual. With the larger cell's energies, the potential's own barrier would go from 0.05 to 0.11 eV. No elastic band was run there, and its forms and saddles were only relaxed again, so one of them may have turned into another.", "On the potential's interstitial and saddle, r²SCAN found forces of 0.09 eV/Å (rms), for which the change from relaxing, under 0.02 eV, was only estimated.", "Of 76 candidate hops, the potential has a finished band for 35. The search dropped 13 of the 76 beforehand, for lying over about 5 eV halfway or for sliding to another resting place. With no correction for the cell's size, it has the limiting hop's top at 0.05 eV. The lowest hops that this calculation left to the potential are one from form C to form C, in which 2 atoms move together, by 4.10 and 1.96 Å, with its top at 0.50 eV; one from form A to form C, in which 3 atoms move, but not in step, by 2.50, 1.96 and 1.45 Å, at 0.50 eV; one from form B to form E, of 1.44 Å along ⟨221⟩, at 0.54 eV. Those with no finished band include one from form C to form D, of 0.97 Å, whose roughly relaxed middle lies at 0.39 eV.", "No barrier is given for all three directions, since one candidate hop's saddle wasn't reached or wasn't sought, and the learned potential's rough energy halfway along it, 0.41 eV in this supercell, leaves open that this hop gives a lower path, once 0.43 eV is allowed for that energy's error.", "In the supercell the potential has 0.05 eV for the saddle that limits its own easiest path, and on the same structures, with no atom moved, a second potential, PET-OMat, has 0.05 eV."]}, "run_times": {"this_property": ["The learned potential PET-MAD, relaxations and nudged elastic bands for an interstitial's hops, then single points of the smaller cell in PET-OMat (55 atoms, at least 35 paths, minima and saddles relaxed again with 325 atoms): 2.9 h on 16 vCPUs (AMD EPYC).", "The learned potential PET-MAD, finite-difference Hessian to precondition DFT's steps, 4 runs (55 atoms): 32 to 38 s each on 4 vCPUs (Intel Xeon), summing to 2.2 min.", "r²SCAN single point, 6 runs (55 atoms, 1 k-point, charged cell): 13 to 15 s each on 4 vCPUs (AMD EPYC), summing to 83 s.", "Together these used 47 vCPU-hours."]}}